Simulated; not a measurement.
{"material": "PbI₂ on ZrNI", "family": "stacked monolayers of unlike semiconductors", "design": {"first": "ZrNI", "second": "PbI2"}, "what": "The band offsets of one monolayer on another. The barrier for an electron is the second sheet's conduction edge less the first's, and for a hole the first's valence edge less the second's. Where a sheet's two faces are of different elements, the one named last faces the other sheet. A polar sheet's free structure may be given either way up. No sheet's stability was tested. Structures are Cartesian, in Å.", "method": "The programs are VASP 6.6.1 (our patched build r9) and our DFT code, both without spin polarisation. Each free sheet is relaxed in r²SCAN+rVV10 in VASP, within its structure type, after a rough relaxation in PBEsol. Its band edges against the vacuum are from HSE06 in VASP, plus a shift by spin–orbit coupling. Its r²SCAN edges, which are given for comparison, are also VASP's, without the coupling. For ZrNI, the spin–orbit shift is from r²SCAN in VASP. For PbI₂, the spin–orbit shift is the difference between HSE06's bands with and without the coupling, in our DFT code. That sheet's bands are then interpolated onto a finer k-mesh, with the help of r²SCAN's bands with the coupling, also from our DFT code. A slightly strained common cell gives the spacing, the binding and the dipole that joining makes, which is added to the offsets. The stack is relaxed in r²SCAN+rVV10 in VASP, with no dipole correction, and then in our DFT code, with a dipole correction, to forces of 0.03 eV/Å. Its binding and dipole are from single points in r²SCAN+rVV10 in our DFT code, with a dipole correction and without spin–orbit coupling. The common cell stands for a twisted or incommensurate stack, on which the spacing and binding depend. The sheets' mixing of states and screening of each other are left out, as are excitons, and an alloy is one ordered cell. The check against measurements used only VASP, with spin–orbit shifts from r²SCAN, so the steps in our DFT code are untested against measurement.", "check_against_measurements": {"summary": "No barrier for electrons was scored against a measurement in this family. Five between dichalcogenides of Mo, W or Pt were missed by 0.07 eV on average (Baranowski 2017, Li 2021, Catanzaro 2023, Zhao 2024, Zhang 2025). The one that was found for another sheet, from MoS₂ into BN, is converted from two measurements for holes that disagree (Xing 2020, Huberich 2026), and the calculation is 1.3 eV under their mean. The barrier for holes failed its check, mostly through doubtful measurements that it missed by up to 2.8 eV, as from WSe₂ into SnS₂ (Zribi 2019). It was 0.4 to 0.5 eV too small into BN from three dichalcogenides (Ulstrup 2019, Sushko 2020, Magorrian 2022), and 0.4 too large from MoSe₂ into PbI₂ (Xiao 2020). From WS₂ into GaS it is 0.97 eV, against 0.58 for stoichiometric GaS and 0.92 for a sulphur-poor film (Lu 2021). The least change below is a guess from those misses. No binding energy was checked.", "properties": {"barrier for electrons": {"bar": "unchecked", "least_change_taken_as_resolved": "0.6 eV"}}, "failed": {"barrier for holes": "an error in a change of 1.12 eV, against a bar of 0.35 and 1.07 for predicting no change, mostly through three doubtful measurements among nine"}}, "caution": "Some of these results are doubtful; see the notes after them.", "first": {"name": "ZrNI", "formula": "ZrNI", "structure_type": "like β-ZrNCl", "edges_against_the_facing_vacuum_eV": {"r2SCAN": {"valence": -5.432, "conduction": -4.397}, "HSE06": {"valence": -5.728, "conduction": -4.191}, "HSE06_with_spin_orbit_shift": {"valence": -5.343, "conduction": -4.175}}, "edges_in_this_cell's_zone": ["Γ", "K"], "gap_eV": 1.168, "least_direct_gap_eV": 2.398, "vacuum_rise_from_far_to_facing_side_eV": -0.0, "before_relaxing": {"symbols": ["I", "Zr", "N", "N", "Zr", "I"], "cell": [[3.62, 0.0, 0.0], [-1.81, 3.135012, 0.0], [0.0, 0.0, 21.206068]], "positions": [[1.81, 1.045004, 7.0], [0.0, 0.0, 9.303034], [-0.0, 2.090008, 9.753034], [0.0, 0.0, 11.453034], [-0.0, 2.090008, 11.903034], [1.81, 1.045004, 14.206068]]}, "relaxed": {"symbols": ["I", "Zr", "N", "N", "Zr", "I"], "cell": [[3.727446, 0.0, 0.0], [-1.863723, 3.228063, 0.0], [0.0, 0.0, 20.955264]], "positions": [[1.863723, 1.076021, 7.0], [0.0, -0.0, 9.203664], [0.0, 2.152042, 9.609057], [0.0, -0.0, 11.346207], [0.0, 2.152042, 11.7516], [1.863723, 1.076021, 13.955264]]}}, "second": {"name": "PbI2", "formula": "PbI2", "structure_type": "octahedra, like CdI₂", "edges_against_the_facing_vacuum_eV": {"r2SCAN": {"valence": -6.648, "conduction": -3.652}, "HSE06": {"valence": -6.923, "conduction": -3.611}, "HSE06_with_spin_orbit_shift": {"valence": -6.747, "conduction": -4.297}}, "edges_in_this_cell's_zone": ["0.29 Å⁻¹ from Γ", "Γ"], "gap_eV": 2.45, "least_direct_gap_eV": 2.702, "vacuum_rise_from_far_to_facing_side_eV": 0.0, "before_relaxing": {"symbols": ["I", "Pb", "I"], "cell": [[4.4902, 0.0, 0.0], [-2.2451, 3.888627, 0.0], [0.0, 0.0, 17.543427]], "positions": [[0.0, 2.592418, 7.0], [0.0, 0.0, 8.771713], [2.2451, 1.296209, 10.543427]]}, "relaxed": {"symbols": ["I", "Pb", "I"], "cell": [[4.564774, 0.0, 0.0], [-2.282387, 3.95321, 0.0], [0.0, 0.0, 17.767776]], "positions": [[-0.0, 2.635473, 7.0], [-0.0, 0.0, 8.883888], [2.282387, 1.317737, 10.767776]]}}, "alignment": "type II, with electrons in PbI₂ and holes in ZrNI, 1.05 eV apart", "barriers_from_first_into_second_eV": {"electron": -0.116, "hole": 1.398}, "stack": {"principal_strains": [[0.0095, 0.0095], [-0.0093, -0.0093]], "spacing_A": 3.741, "rigid_binding_meV_per_A2": 11.27, "rise_of_second_sheet_by_the_dipole_eV": 0.006, "before_relaxing": {"symbols": ["I", "Zr", "N", "N", "Zr", "I", "I", "Zr", "N", "N", "Zr", "I", "I", "Zr", "N", "N", "Zr", "I", "I", "Zr", "N", "N", "Zr", "I", "I", "Zr", "N", "N", "Zr", "I", "I", "Zr", "N", "N", "Zr", "I", "I", "Zr", "N", "N", "Zr", "I", "I", "Zr", "N", "N", "Zr", "I", "I", "Zr", "N", "N", "Zr", "I", "I", "Zr", "N", "N", "Zr", "I", "I", "Zr", "N", "N", "Zr", "I", "I", "Zr", "N", "N", "Zr", "I", "I", "Zr", "N", "N", "Zr", "I", "I", "Pb", "I", "I", "Pb", "I", "I", "Pb", "I", "I", "Pb", "I", "I", "Pb", "I", "I", "Pb", "I", "I", "Pb", "I", "I", "Pb", "I", "I", "Pb", "I"], "cell": [[13.567508, 0.0, 0.0], [6.783754, 11.749807, 0.0], [0.0, 0.0, 28.39504]], "positions": [[9.914717, 8.737036, 7.0], [10.436545, 10.845975, 9.203664], [12.002026, 9.33959, 9.609057], [10.436545, 10.845975, 11.346207], [12.002026, 9.33959, 11.7516], [9.914717, 8.737036, 13.955264], [13.567508, 7.833204, 7.0], [14.089335, 9.942144, 9.203664], [15.654817, 8.435759, 9.609057], [14.089335, 9.942144, 11.346207], [15.654817, 8.435759, 11.7516], [13.567508, 7.833204, 13.955264], [17.220299, 6.929373, 7.0], [17.742126, 9.038313, 9.203664], [5.7401, 7.531927, 9.609057], [17.742126, 9.038313, 11.346207], [5.7401, 7.531927, 11.7516], [17.220299, 6.929373, 13.955264], [7.305581, 6.025542, 7.0], [7.827409, 8.134482, 9.203664], [9.39289, 6.628096, 9.609057], [7.827409, 8.134482, 11.346207], [9.39289, 6.628096, 11.7516], [7.305581, 6.025542, 13.955264], [10.958372, 5.121711, 7.0], [11.480199, 7.23065, 9.203664], [13.045681, 5.724265, 9.609057], [11.480199, 7.23065, 11.346207], [13.045681, 5.724265, 11.7516], [10.958372, 5.121711, 13.955264], [14.611162, 4.217879, 7.0], [15.13299, 6.326819, 9.203664], [3.130963, 4.820434, 9.609057], [15.13299, 6.326819, 11.346207], [3.130963, 4.820434, 11.7516], [14.611162, 4.217879, 13.955264], [4.696445, 3.314048, 7.0], [5.218272, 5.422988, 9.203664], [6.783754, 3.916602, 9.609057], [5.218272, 5.422988, 11.346207], [6.783754, 3.916602, 11.7516], [4.696445, 3.314048, 13.955264], [8.349236, 2.410217, 7.0], [8.871063, 4.519156, 9.203664], [10.436545, 3.012771, 9.609057], [8.871063, 4.519156, 11.346207], [10.436545, 3.012771, 11.7516], [8.349236, 2.410217, 13.955264], [12.002026, 1.506385, 7.0], [12.523853, 3.615325, 9.203664], [14.089335, 2.10894, 9.609057], [12.523853, 3.615325, 11.346207], [14.089335, 2.10894, 11.7516], [12.002026, 1.506385, 13.955264], [2.087309, 0.602554, 7.0], [2.609136, 2.711494, 9.203664], [4.174618, 1.205108, 9.609057], [2.609136, 2.711494, 11.346207], [4.174618, 1.205108, 11.7516], [2.087309, 0.602554, 13.955264], [12.523854, 11.44853, 7.0], [6.261927, 1.807663, 9.203664], [7.827408, 0.301277, 9.609057], [6.261927, 1.807663, 11.346207], [7.827408, 0.301277, 11.7516], [12.523854, 11.44853, 13.955264], [16.176644, 10.544698, 7.0], [9.914717, 0.903831, 9.203664], [18.263953, 11.147252, 9.609057], [9.914717, 0.903831, 11.346207], [18.263953, 11.147252, 11.7516], [16.176644, 10.544698, 13.955264], [6.261927, 9.640867, 7.0], [0.0, 0.0, 9.203664], [8.349236, 10.243421, 9.609057], [0.0, 0.0, 11.346207], [8.349236, 10.243421, 11.7516], [6.261927, 9.640867, 13.955264], [7.093754, 6.697671, 21.39504], [4.832503, 8.003204, 19.511152], [4.832503, 5.392136, 17.627264], [11.616256, 6.697671, 21.39504], [9.355005, 8.003204, 19.511152], [9.355006, 5.392136, 17.627264], [16.138759, 6.697671, 21.39504], [13.877508, 8.003204, 19.511152], [13.877508, 5.392136, 17.627264], [4.832502, 2.781068, 21.39504], [2.571251, 4.086602, 19.511152], [2.571252, 1.475534, 17.627264], [9.355005, 2.781068, 21.39504], [7.093754, 4.086602, 19.511152], [7.093754, 1.475534, 17.627264], [13.877508, 2.781068, 21.39504], [11.616257, 4.086602, 19.511152], [11.616257, 1.475534, 17.627264], [9.355005, 10.614273, 21.39504], [0.31, 0.17, 19.511152], [7.093754, 9.308738, 17.627264], [13.877508, 10.614273, 21.39504], [4.832503, 0.17, 19.511152], [11.616257, 9.308738, 17.627264], [18.40001, 10.614273, 21.39504], [9.355005, 0.17, 19.511152], [16.13876, 9.308738, 17.627264]]}, "relaxed": {"symbols": ["I", "Zr", "N", "N", "Zr", "I", "I", "Zr", "N", "N", "Zr", "I", "I", "Zr", "N", "N", "Zr", "I", "I", "Zr", "N", "N", "Zr", "I", "I", "Zr", "N", "N", "Zr", "I", "I", "Zr", "N", "N", "Zr", "I", "I", "Zr", "N", "N", "Zr", "I", "I", "Zr", "N", "N", "Zr", "I", "I", "Zr", "N", "N", "Zr", "I", "I", "Zr", "N", "N", "Zr", "I", "I", "Zr", "N", "N", "Zr", "I", "I", "Zr", "N", "N", "Zr", "I", "I", "Zr", "N", "N", "Zr", "I", "I", "Pb", "I", "I", "Pb", "I", "I", "Pb", "I", "I", "Pb", "I", "I", "Pb", "I", "I", "Pb", "I", "I", "Pb", "I", "I", "Pb", "I", "I", "Pb", "I"], "cell": [[13.567508, 0.0, 0.0], [6.783754, 11.749807, 0.0], [0.0, 0.0, 28.527816]], "positions": [[9.925769, 8.721348, 7.024586], [10.448697, 10.829137, 9.215601], [12.012494, 9.323534, 9.616075], [10.448238, 10.828068, 11.337987], [12.011234, 9.324723, 11.74072], [9.913851, 8.718373, 13.934618], [13.576677, 7.819142, 7.025215], [14.09667, 9.92743, 9.217334], [15.660027, 8.420901, 9.613873], [14.096532, 9.928795, 11.340977], [15.662736, 8.422947, 11.736974], [13.578882, 7.821181, 13.944756], [17.229204, 6.913866, 7.025229], [17.748309, 9.02204, 9.212365], [5.747578, 7.515388, 9.613078], [17.746696, 9.022726, 11.332541], [5.746761, 7.517437, 11.734503], [17.223551, 6.922059, 13.934511], [7.314931, 6.010366, 7.025933], [7.837261, 8.117393, 9.214872], [9.404157, 6.614593, 9.61558], [7.835073, 8.11655, 11.336864], [9.402267, 6.613689, 11.738961], [7.310467, 6.014852, 13.940082], [10.967786, 5.109557, 7.024356], [11.490744, 7.217189, 9.218565], [13.056286, 5.713738, 9.61412], [11.490667, 7.216969, 11.343022], [13.057411, 5.710119, 11.737587], [10.98063, 5.104367, 13.930185], [14.622274, 4.205574, 7.02386], [15.142189, 6.313367, 9.217728], [3.140889, 4.806689, 9.615828], [15.142863, 6.312696, 11.341637], [3.1413, 4.805018, 11.738444], [14.628439, 4.190854, 13.923923], [4.707063, 3.30022, 7.02625], [5.227337, 5.407815, 9.218699], [6.793295, 3.903235, 9.6174], [5.226825, 5.40731, 11.343244], [6.793726, 3.903208, 11.740154], [4.706011, 3.292757, 13.942218], [8.356973, 2.397399, 7.024597], [8.880287, 4.507342, 9.217018], [10.446334, 3.003164, 9.609181], [8.880403, 4.508309, 11.340368], [10.448516, 3.000857, 11.729575], [8.371491, 2.40381, 13.927415], [12.011292, 1.493533, 7.020453], [12.535091, 3.604716, 9.211638], [14.102064, 2.095978, 9.60594], [12.537073, 3.604421, 11.331424], [14.101285, 2.093075, 11.725081], [12.020855, 1.491777, 13.890828], [2.099655, 0.587965, 7.022333], [2.622072, 2.697309, 9.214436], [4.187014, 1.188477, 9.614258], [2.623532, 2.695716, 11.336145], [4.185072, 1.188754, 11.736548], [2.089592, 0.573426, 13.907899], [12.533564, 11.43394, 7.025222], [6.271469, 1.793887, 9.217966], [7.834169, 0.287157, 9.612869], [6.272054, 1.794875, 11.342066], [7.836871, 0.28959, 11.734927], [12.531808, 11.434325, 13.93924], [16.183618, 10.529682, 7.022775], [9.921786, 0.891661, 9.210296], [18.27066, 11.132369, 9.60403], [9.922188, 0.893867, 11.329224], [18.272048, 11.134475, 11.722481], [16.187322, 10.547073, 13.914285], [6.271638, 9.624139, 7.021738], [0.010847, -0.015582, 9.207082], [8.361451, 10.22514, 9.608352], [0.010388, -0.016438, 11.323767], [8.357244, 10.226389, 11.728758], [6.257239, 9.632075, 13.901956], [7.084462, 6.713308, 21.457899], [4.821594, 8.033754, 19.564337], [4.812199, 5.437678, 17.630273], [11.597618, 6.729027, 21.503727], [9.352942, 8.037304, 19.576464], [9.32294, 5.436601, 17.647794], [16.130534, 6.7592, 21.47822], [13.843647, 8.044855, 19.585494], [13.815382, 5.458594, 17.660255], [4.793203, 2.838338, 21.449813], [2.540129, 4.15739, 19.555291], [2.542858, 1.553341, 17.679343], [9.305503, 2.809867, 21.462205], [7.061724, 4.119434, 19.534992], [7.051686, 1.486729, 17.647246], [13.858244, 2.846095, 21.471634], [11.575746, 4.13897, 19.581777], [11.565511, 1.506664, 17.717993], [9.330265, 10.646251, 21.484541], [0.292231, 0.217762, 19.599638], [7.114529, 9.356553, 17.693143], [13.822429, 10.659692, 21.493833], [4.801139, 0.209891, 19.5655], [11.606782, 9.354049, 17.651791], [18.372588, 10.648295, 21.471346], [9.30593, 0.188687, 19.583441], [16.112522, 9.310123, 17.674608]]}}, "notes_on_the_results": {"warnings": ["One barrier is too near zero for this method to settle the type of alignment."]}, "run_times": ["HSE06 bands of a free sheet in our DFT code, on 12×12 k-points (3 atoms): 80 s on 16 vCPUs (Intel Xeon).", "HSE06 bands of a free sheet with spin–orbit coupling in our DFT code, on 12×12 k-points (3 atoms): 552 s on 16 vCPUs (Intel Xeon).", "r²SCAN bands of a free sheet with spin–orbit coupling in our DFT code, on 24×24 k-points (3 atoms): 36 s on 16 vCPUs (Intel Xeon).", "relaxation in r²SCAN+rVV10, in our DFT code (105 atoms): 144 s on 16 vCPUs (AMD EPYC).", "single point in r²SCAN+rVV10, in our DFT code, 3 runs (27 to 105 atoms): 28 to 75 s each on 16 vCPUs (AMD EPYC, Intel Xeon)."]}